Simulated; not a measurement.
{"formula": "K2MgH4", "space_group": "I4/mmm", "property": "elastic stiffness", "method": {"name": "r²SCAN, from the stresses under strains of about 1% with the atoms relaxed, at 0 K", "program": "dft", "known_error": "In our tests of r²SCAN on semiconductors and insulators without moments, the bulk modulus was typically 6% from the measured one (167 crystals), and the shear modulus 4%, mostly too high (57)."}, "notes": ["The constants are the independent ones, in Voigt's notation, with x along a and y in the plane of a and b.", "The first three moduli are a polycrystal's, as Hill's means of Reuss's and Voigt's bounds, and they give the sound speeds and the Debye temperature. The hydrostatic bulk modulus is a single crystal's, in the limit of zero pressure. The minimum conductivity is Cahill's estimate of what vibrations alone would carry in the same solid fully disordered, at high temperature, and isn't the crystal's.", "An elastically stable crystal can still have unstable vibrations.", "The remaining notes are on the crystal's structure and ground state.", "The gap in r²SCAN is typically 20 to 30% too narrow, by our tests."], "values": {"bulk_modulus_GPa": 24.4, "shear_modulus_GPa": 18.8, "young_modulus_GPa": 45.0, "poisson_ratio": 0.19, "elastically_stable": true, "elastic_constants_GPa": {"C11": 51.5, "C12": 14.0, "C13": 11.5, "C33": 43.9, "C44": 15.2, "C66": 30.3}, "density_g_per_cm3": 1.63, "hydrostatic_bulk_modulus_GPa": 24.4, "bulk_modulus_bounds_GPa": [24.4, 24.5], "shear_modulus_bounds_GPa": [18.2, 19.5], "universal_anisotropy_index": 0.36, "bulk_over_shear_modulus": 1.3, "young_moduli_along_x_y_z_GPa": [46.0, 46.0, 39.9], "linear_compressibilities_along_x_y_z_per_TPa": [12.4, 12.4, 16.3], "longitudinal_sound_speed_km_per_s": 5.52, "transverse_sound_speed_km_per_s": 3.4, "mean_sound_speed_km_per_s": 3.75, "debye_temperature_K": 448, "minimum_lattice_thermal_conductivity_W_per_m_K": 1.1}, "structure": {"cell": {"a": 4.009, "c": 13.529}, "sites": [["K", "4e", 0, 0, 0.3558], ["Mg", "2a", 0, 0, 0], ["H", "4c", 0, 0.5, 0], ["H", "4e", 0, 0, 0.1479]], "relaxed_in": "r²SCAN", "starting_structure": "a measured one, of the deuterated compound, from the Crystallography Open Database"}, "ground_state": {"method": "r²SCAN", "program": "dft", "energy_above_hull_meV_per_atom": 0, "magnetic_order": "none"}, "run_times": {"this_property": ["r²SCAN relaxation in a fixed cell for the elastic constants, 5 runs (7 atoms, 147 k-points): from 8 s (3 steps) to 13 s (4 steps) on 4 vCPUs (Intel Xeon), summing to 55 s."]}}